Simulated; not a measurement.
{"formula": "C7H15ClN2O", "space_group": "P2_1", "property": "effective masses", "method": {"name": "r²SCAN+rVV10 without spin–orbit coupling or phonons, as the bare bands' conductivity masses, averaged over each edge's carriers at 300 K", "program": "The DFT code and BoltzTraP2 26.3.1"}, "notes": ["A carrier's mass is the harmonic mean over directions.", "The distance to the next band is the least at one k-point, among the states within 0.1 eV of the edge.", "Coordinates of k are in the reciprocal axes of the conventional cell.", "The remaining notes are on the crystal's structure and ground state.", "In a crystal of molecules, the gap in r²SCAN+rVV10 was typically 35 to 45% narrower than by G₀W₀ in our tests."], "values": {"electron_mass_mₑ": 3.6, "electron_masses_by_direction_mₑ": {"at 15° from a": 2.6, "at 15° from the normal to the ab plane": 4.1, "along b": 4.6}, "electron_density_of_states_mass_mₑ": 4.4, "effective_density_of_conduction_states_at_300_K_per_cm3": 2.3e+20, "conduction_bottom_at": "near k = (0.09, 0, −0.04)", "distance_to_the_next_conduction_band_eV": 0.0, "hole_mass_mₑ": 6.4, "hole_masses_by_direction_mₑ": {"along b": 3.9, "along [101]": 5.5, "at 5° from [10−1]": 30}, "hole_density_of_states_mass_mₑ": 7.3, "effective_density_of_valence_states_at_300_K_per_cm3": 4.9e+20, "valence_top_at": "zone-boundary point k = (0, 0, 0.5)", "distance_to_the_next_valence_band_eV": 0.0}, "structure": {"cell": {"a": 7.146, "b": 8.771, "c": 7.758, "beta": 106.22}, "sites": [["C", "2a", 0.0711, -0.0025, 0.2549], ["C", "2a", 0.0769, 0.8441, 0.1872], ["C", "2a", 0.1002, 0, 0.4601], ["C", "2a", 0.2664, 0.9268, 0.8614], ["C", "2a", 0.3037, 0.9436, 0.5535], ["C", "2a", 0.3966, 0.16, 0.7659], ["C", "2a", 0.4117, 0.4281, 0.1895], ["H", "2a", 0.0716, 0.5466, 0.8109], ["H", "2a", 0.0812, 0.1198, 0.4926], ["H", "2a", 0.1669, 0.4497, 0.5521], ["H", "2a", 0.1225, 0.9782, 0.821], ["H", "2a", 0.1828, 0.0663, 0.2196], ["H", "2a", 0.2566, 0.804, 0.8407], ["H", "2a", 0.2506, 0.2077, 0.7314], ["H", "2a", 0.3058, 0.8189, 0.5532], ["H", "2a", 0.3423, 0.9543, 1.0003], ["H", "2a", 0.3246, 0.4794, 0.2691], ["H", "2a", 0.3537, 0.4593, 0.0487], ["H", "2a", 0.4065, 0.9865, 0.484], ["H", "2a", 0.4202, 0.3048, 0.2062], ["H", "2a", 0.4725, 0.1855, 0.9052], ["H", "2a", 0.4781, 0.2047, 0.6778], ["O", "2a", 0.0379, 0.4063, 0.4918], ["N", "2a", 0.0796, 0.7211, 0.1346], ["N", "2a", 0.3852, 0.9904, 0.747], ["Cl", "2a", 0.4072, 0.5522, 0.7221]], "relaxed_in": "r²SCAN+rVV10", "starting_structure": "a measured one from the Crystallography Open Database"}, "ground_state": {"method": "r²SCAN+rVV10", "program": "dft", "energy_above_hull_meV_per_atom": 179, "magnetic_order": "none"}, "notes_on_the_results": {"on_the_method": {"known_error": "We have no test on crystals of molecules or on bands as narrow as its electrons' and holes', whose masses depend strongly on the functional, and whose real carriers often hop as small polarons."}}, "run_times": {"this_property": ["r²SCAN+rVV10 single point with band energies, 6 runs (52 atoms, 24 k-points): from 9 s (bands at 1 k-point) to 55 s (bands at 320 k-points) on 16 vCPUs (AMD EPYC), summing to 3.5 min.", "BoltzTraP2, band interpolation and Boltzmann transport (52 atoms, 11 bands, 386 irreducible k-points): 5 s on 4 vCPUs (AMD EPYC).", "Together these used 56 vCPU-minutes."]}}